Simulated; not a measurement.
{"formula": "BiO(IO3)", "space_group": "Pca2_1", "property": "point defect", "of": {"defect": "Mn on Bi's site"}, "method": {"name": "r²SCAN+rVV10 supercell at one k-point, searched from several starting structures in PBEsol, corrected for its size, and set against HSE06's band edges", "program": "VASP 6.6.1, with our DFT code for the band edges and the permittivity, and pydefect 0.10.1 for the correction", "known_error": "Twenty-nine levels of Ti to Cu, nearly all in tetrahedral semiconductors, were 0.2 eV from measured ones on average, but both in gaps of over 3.5 eV were 0.8 too high; formation energies were 0.5 eV off for Schottky and Frenkel pairs, nearly all in halides, and a like calculation of neutral oxygen vacancies was 0.8 eV off."}, "notes": ["Charges from +4 to −2 were calculated, in a supercell of 96 atoms whose images lie 11.4 Å apart. There, at one mean-value k-point, away from Γ, VASP relaxed 43 defect structures with PBEsol, and then, with r²SCAN+rVV10, the best at each charge that the defect held. A relaxation stops, often at its first step in the second functional, once it is predicted to gain under 4 meV more in the first or 8 meV in the second, and that gain is counted. One that runs out of steps may have up to 50 meV left. The size correction (after Kumagai and Oba) uses a static permittivity of 17 to 41 by axis.", "Only the nearest neighbours are listed, so longer bonds may be left out.", "The remaining notes are on the crystal's structure and ground state.", "Without spin–orbit coupling, a wide gap in r²SCAN+rVV10 of an oxide of Bi is typically within about 10% of the measured edge of absorption.", "With spin–orbit coupling a gap in r²SCAN+rVV10 is usually too narrow, so it needn't be nearer the real one than the gap without."], "caution": "Some of these results are doubtful; see the notes after them.", "structure": {"cell": {"a": 5.621, "b": 11.016, "c": 5.702}, "sites": [["Bi", "4a", 0.016, 0.1102, 0], ["I", "4a", 0.0021, 0.368, 0.4776], ["O", "4a", 0.1177, 0.2189, 0.3859], ["O", "4a", 0.1531, 0.7017, 0.227], ["O", "4a", 0.2398, 0.001, 0.7359], ["O", "4a", 0.2418, 0.4315, 0.1342]], "relaxed_in": "r²SCAN+rVV10", "starting_structure": "a measured one from the Crystallography Open Database"}, "values": {"stable_charges": null, "transition_levels": null, "formation_energy_with_fermi_level_at_valence_band_top_eV": null, "formation_energy_with_fermi_level_in_mid_gap_eV": null}, "ground_state": {"method": "r²SCAN+rVV10", "program": "our DFT code", "energy_above_hull_meV_per_atom": 0, "magnetic_order": "none"}, "notes_on_the_results": {"notes": ["The band edges are HSE06's, by our DFT code, 3.5 eV apart. Aligned by the mean electrostatic potential, HSE06's valence-band top lies 0.53 eV below r²SCAN+rVV10's, and its conduction-band bottom 0.27 eV above r²SCAN+rVV10's, whose gap is 2.74 eV with the supercell's settings. These values leave out spin–orbit coupling, which narrows the ground state's gap by 0.23 eV. Unless it is said below, a deep level stays put while those edges move, so its depth changes by that edge's shift.", "The defect's levels aren't settled, since at a charge of +2 a run didn't finish or didn't settle.", "The study goes on without counting those runs of the defect, so none of the numbers below is settled. As the Fermi level rises through the gap, the defect's charge goes from +4 to +3, then +1, then 0, then −1. (+4/+3) lies 0.38 eV above the valence-band top and 3.16 eV below the conduction-band bottom. (+3/+1) lies 0.69 eV above the valence-band top and 2.85 eV below the conduction-band bottom. It takes more than one electron at once, but there the charge +2 lies 0.03 eV higher, so near that a negative U isn't shown. (+1/0) lies 0.84 eV above the valence-band top and 2.70 eV below the conduction-band bottom. (0/−1) lies 2.16 eV above the valence-band top and 1.38 eV below the conduction-band bottom.", "At a charge of +4, it has 5 O at 1.57 to 2.31 Å, where Bi had 7 O at 2.27 to 2.76 Å (of which 2 O are now 3.33 Å away), and lies 0.8 Å off the site, and one O atom has moved 1.9 Å towards the defect's site. At a charge of +3, with one unpaired electron and 68% of the atoms' spin on one Mn, it has 5 O at 1.58 to 2.17 Å, where Bi had 7 O at 2.27 to 2.76 Å (of which 2 O are now 3.34 Å away), and lies 0.8 Å off the site, and one O atom has moved 1.8 Å towards the defect's site. At a charge of +1, with three unpaired electrons and 95% of the atoms' spin on one Mn, it has 5 O at 1.77 to 2.13 Å, where Bi had 7 O at 2.27 to 2.76 Å (of which 2 O are now 3.18 to 3.36 Å away), and lies 0.6 Å off the site. At a charge of 0, with four unpaired electrons and 97% of the atoms' spin on one Mn, it has 4 O at 1.89 to 1.95 Å, where Bi had 7 O at 2.27 to 2.76 Å (of which 3 O are now 2.90 to 3.52 Å away), and lies 0.9 Å off the site. At a charge of −1, with five unpaired electrons and 96% of the atoms' spin on one Mn, it has 6 O at 2.15 to 2.66 Å, where Bi had 7 O at 2.27 to 2.76 Å (of which 1 O is now 3.01 Å away), and lies 0.3 Å off the site.", "Formation energy, not settled: 2.47 eV with the Fermi level in mid-gap (−0.13 eV at the valence-band top and 1.09 eV at the conduction-band bottom), with chemical potentials, counted from the elements at 0 K, of −6.00 eV for Mn and −2.97 eV for Bi, in equilibrium with I₂ gas at 1000 K and 1 bar, solid Bi₄O₇ from the Materials Project and solid Bi₃Mn₃O₁₁ (structure by analogy). By these energies the crystal can't form from I₂ and O₂ at 1000 K and 1 bar (−1.06 eV for I and −1.10 eV for O), so the growth that needs the least of those gases is taken, whether or not it is the best. Where the energy is below zero, the defect would form until it had moved the Fermi level.", "At a charge of −1 the defect can capture a hole from the valence-band top, which frees 2.16 eV. Its luminescence isn't settled, since its levels aren't, so these numbers are only for information. The atoms then move, by 6.7 amu^½ Å in mass-weighted distance, and give 1.41 eV to phonons, so the emission peaks at 0.76 eV. Of that relaxation, 0.24 eV is the correction for the cell's size, mostly for the ions' polarisation beyond it. The motion and its forces are only those within the cell. By the forces that set off that motion, the phonons' mean energy is 31 meV, and so the Huang–Rhys factor is 46. That makes the band 0.49 eV wide at half its height in the cold, and 0.67 eV at 300 K. The two states' parabolas cross 0.10 eV up, which is the classical barrier to capture without light. Any error in HSE06's gap passes into these energies.", "At a charge of +2 at least one starting structure didn't settle, or rearranged the whole cell, and is left out. Where Mn has a partly filled d or f shell, its levels are less sure, since r²SCAN misplaces such a shell."]}, "run_times": {"this_property": ["Our DFT code, r²SCAN single point (24 atoms, 24 k-points): 15 s on 4 vCPUs (AMD EPYC).", "Our DFT code, r²SCAN single point (24 atoms, 120 k-points): 10 s on 16 vCPUs (AMD EPYC).", "Our DFT code, r²SCAN single point with band energies, 3 runs (24 atoms, 24 k-points): from 13 s (bands at 48 k-points) to 21 s (bands at 61 k-points) on 16 vCPUs, summing to 54 s.", "Our DFT code, HSE06 single point with band energies (24 atoms, 24 k-points, bands at 4 k-points): 2.8 min on 16 vCPUs (AMD EPYC).", "Our DFT code, r²SCAN single point with band energies (24 atoms, 75 k-points, bands at 4 k-points): 31 s on 4 vCPUs (AMD EPYC).", "Our DFT code, r²SCAN DFPT Γ-point phonons, permittivity and Born charges with their ground state (24 atoms, 24 k-points, further k-points of its own for the field's response): 1.8 min on 16 vCPUs (AMD EPYC).", "Our DFT code, r²SCAN DFPT Γ-point phonons with their ground state (24 atoms, 100 k-points): 3.3 min on 16 vCPUs (AMD EPYC).", "pydefect, finite-size charge corrections, 41 runs: 2 to 4 s each on 4 vCPUs, summing to 99 s.", "Its runs, timed or not, include those on the perfect crystal, and any on an element, but not those behind its hull of competing phases."]}}